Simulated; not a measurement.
{"formula": "LiCuPuSe3", "space_group": "Cmcm", "property": "relaxed structure and formation energy", "method": {"name": "r²SCAN", "program": "dft", "known_error": "On compounds of Pa to Cm in our tests, with or without rVV10, it missed over 50 measured formation enthalpies by 0.07 to 0.08 eV per atom and 147 volumes by 2.2% on average."}, "notes": ["The values with spin–orbit coupling rest on a further run, with no atom moved and the spins started along c. All the others leave it out. With Pa to Cm we haven't tested the coupling's effect on the formation energy against measurement, and it can differ much between functionals and between programs.", "The hull is built from a list of measured and predicted phases of these elements, in the same method. Most of those were relaxed by a learned potential and then loosely by DFT, which in a few left the potential's cell as it was.", "In our tests the cohesive energies of 22 transition metals missed by 0.4 eV per atom on average, and a compound carries its elements' errors in proportion.", "In our tests the cohesive energies of Th to Cm missed by up to 1 eV per atom.", "The density takes Pu's mass number as 244.", "A label such as Se1 counts that element's sites, in the structure's order.", "Our list of phases has no other structure of this formula, so none was compared.", "A partly filled 5f shell has several states in r²SCAN, and a calculation can end in one that is up to 0.1 eV per atom above the lowest, with another gap and another ranking of the magnetic orders.", "The moments on plutonium are the spins alone, without the orbital moment, which opposes the spin and is usually as large or larger. The real moments on plutonium, and their order, may be quite different, or they may vanish. With five 5f electrons plutonium's real moment is about 1 μB at most, and with six it is zero, so a larger spin here doesn't mean a larger real moment.", "Plutonium has no stable isotope, so this crystal is radioactive.", "r²SCAN can choose the wrong magnetic order, or give one to a crystal that really has none."], "caution": "Some of these results are doubtful; see the notes after them.", "values": {"formation_energy_eV_per_atom": -1.218, "energy_above_hull_meV_per_atom": 22, "cohesive_energy_eV_per_atom": 3.93, "band_gap_eV": 0.19, "gap_is_direct": false, "least_direct_gap_eV": 0.34, "density_g_per_cm3": 6.64, "volume_Å3_per_atom": 22.97, "magnetic_order": "antiferromagnetic", "kind_of_order_is_decided_in_this_method": true, "net_moment_μB_per_formula_unit": 0.0, "formation_energy_with_spin_orbit_eV_per_atom": -1.223, "band_gap_with_spin_orbit_eV": 0.15, "dimensions_of_bonding": 3, "is_polar": false, "nearest_neighbours_Å": {"Cu–Se": 2.4, "Pu–Se": 2.82, "Li–Se": 2.93}, "neighbours": {"Li": "6 Se (4 at 2.93 and 2 at 3.14 Å) [LiSe₆ trigonal prism]", "Cu": "4 Se (2 at 2.40 and 2 at 2.46 Å) [CuSe₄ tetrahedron, angles 101 to 112°]", "Pu": "6 Se (4 at 2.82 and 2 at 2.90 Å) [PuSe₆ octahedron]", "Se1": "2 Cu at 2.46 Å (109° apart), 2 Pu at 2.90 Å and 2 Li at 3.14 Å", "Se2": "1 Cu at 2.40 Å, 2 Pu at 2.82 Å and 2 Li at 2.93 Å"}, "shortest_distances_of_other_pairs_Å": {"Li–Cu": 3.29, "Cu–Pu": 3.35, "Li–Pu": 3.93}, "lowest_mixture_of_other_formulas": [{"formula": "Pu2Se3", "space_group": "Pnma", "share_of_atoms": 0.417, "formation_energy_eV_per_atom": -1.955, "structure_is_from": "the Materials Project"}, {"formula": "CuSe", "space_group": "P-3m1", "share_of_atoms": 0.333, "formation_energy_eV_per_atom": -0.203, "structure_is_from": "our own calculations"}, {"formula": "Li2Se", "space_group": "Fm-3m", "share_of_atoms": 0.25, "formation_energy_eV_per_atom": -1.429, "structure_is_from": "the Materials Project"}], "energy_above_that_mixture_meV_per_atom": 22}, "structure": {"cell": {"a": 4.007, "b": 12.897, "c": 10.666}, "sites": [["Li", "4c", 0, 0.2243, 0.25], ["Cu", "4c", 0, 0.5221, 0.25], ["Pu", "4a", 0, 0, 0], ["Se", "4c", 0, 0.912, 0.25], ["Se", "8f", 0, 0.3597, 0.5765]], "relaxed_in": "r²SCAN", "before_relaxation": {"source": "a calculated one from the Open Quantum Materials Database", "space_group": "Cmcm", "cell": {"a": 3.99, "b": 12.742, "c": 10.573}, "sites": [["Li", "4c", 0, 0.2341, 0.25], ["Cu", "4c", 0, 0.5215, 0.25], ["Pu", "4a", 0, 0, 0], ["Se", "4c", 0, 0.9078, 0.25], ["Se", "8f", 0, 0.3567, 0.5751]]}}, "notes_on_the_results": {"notes": ["DFT reaches this structure both by itself and after a learned potential has taken the relaxation's first steps. No distortion of lower symmetry was looked for, except any that an order of spins or orbitals brings, so the crystal may be unstable against one.", "Through its 6 Se, Li shares faces with 2 Li, edges with 3 Cu and 2 Pu, and corners with 2 Cu and 8 Pu. Through its 4 Se, Cu shares edges with 3 Li and 4 Pu, and corners with 2 Li and 2 Cu (Cu–Se–Cu 109°). Through its 6 Se, Pu shares edges with 2 Li, 4 Cu and 2 Pu, and corners with 8 Li and 2 Pu (Pu–Se–Pu 134°).", "The formation energy is relative to bcc Li, fcc Cu, distorted δ-Pu (not its usual form, antiferromagnetic in r²SCAN, unlike the real metal) and trigonal Se.", "Its gap is called direct or indirect in the zone of the magnetic cell, which is twice as large as the crystal's primitive cell and folds its bands. r²SCAN puts the filled 5f levels of plutonium too high and the empty ones too low, so the real gap may be much wider than r²SCAN's.", "Spin–orbit coupling changes the gap by at most a third, and on average narrows the direct gaps by under a third of the least one, so the bands are taken not to be inverted by it. Its band edges weren't searched for again with spin–orbit coupling, so its gap with that may be too wide."]}, "run_times": {"relaxation_and_ground_state": ["The learned potential PET-OMat, first guess at the structure, which DFT may not use (12 atoms): 10 s on 4 vCPUs (Intel Xeon).", "r²SCAN single point, 6 runs (12 atoms, spin-polarised): from 1.7 min (48 k-points) to 3.0 min (144 k-points, light settings) on 4 vCPUs (Intel Xeon), summing to 14 min.", "r²SCAN single point, 11 runs (spin-polarised): from 48 s to 2.1 min (both of those: 24 atoms, 48 k-points, light settings) on 16 vCPUs, summing to 16 min.", "r²SCAN relaxation, 6 runs (spin-polarised): from 60 s (12 atoms, 80 k-points, 8 steps) to 4.6 min (12 atoms, 80 k-points, 11 steps) on 16 vCPUs, summing to 13 min.", "r²SCAN single point with band energies, 4 runs (24 atoms, spin-polarised): from 65 s (24 k-points, bands at 13 k-points) to 4.1 min (90 k-points, bands at 78 k-points) on 16 vCPUs (Intel Xeon), summing to 8.8 min.", "r²SCAN+SOC single point with band energies (24 atoms, 24 k-points, bands at 13 k-points): 9.7 min on 16 vCPUs (AMD EPYC).", "Together these used 13 vCPU-hours."]}}